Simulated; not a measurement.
{"formula": "Rh3In2S2", "space_group": "R-3m", "property": "vacancy", "of": {"defect": "Rh vacancy", "charge": 0}, "method": {"name": "r²SCAN supercell, relaxed in a fixed cell", "program": "dft", "known_error": "In 25 pure metals the vacancy's energy was 0.3 eV from the measured one on average and up to 1.1 eV off; no alloy or metallic compound was checked, and of magnetic compounds only two oxides, whose O vacancies were 0.3 and 0.9 eV too high."}, "notes": ["It is in a supercell of 56 atoms that repeats every 11.2 Å.", "In the compound the chemical potential of Rh is at most its element's, and wherever it is lower, the vacancy costs less by as much."], "values": {"formation_energy_with_its_atom_put_in_its_element_eV": 1.7, "the_same_with_no_atom_moved_eV": 2.0, "element_as": "fcc Rh (space group Fm-3m)", "change_of_net_moment_muB": 0.0}, "structure": {"cell": {"a": 5.632, "c": 13.608}, "sites": [["Rh", "9d", 0.5, 0, 0.5], ["In", "3a", 0, 0, 0], ["In", "3b", 0, 0, 0.5], ["S", "6c", 0, 0, 0.2851]], "relaxed_in": "r²SCAN", "starting_structure": "a calculated one from the Materials Project"}, "ground_state": {"method": "r²SCAN", "program": "dft", "energy_above_hull_meV_per_atom": 0, "magnetic_order": "none"}, "notes_on_the_results": {"notes": ["Relaxing moves the nearest atoms: 2 S by 0.28 Å inwards.", "A learned potential (PET-OMat) gave DFT its first guess, and found no other low minimum by pushing the atoms around this vacancy. From the undistorted crystal, DFT reached the same energy."]}, "run_times": {"this_property": ["The learned potential PET-OMat, relaxations of a supercell with a vacancy (55 atoms, 1 defect position): 28 s on 16 vCPUs (AMD EPYC).", "r²SCAN relaxation in a fixed cell, 3 runs (16 k-points): from 22 s (55 atoms, 5 steps) to 37 s (55 atoms, 6 steps) on 16 vCPUs (AMD EPYC), summing to 90 s.", "r²SCAN single point, 6 runs (55 atoms): from 18 s (16 k-points) to 1.7 min (175 k-points) on 16 vCPUs (AMD EPYC), summing to 4.5 min.", "r²SCAN single point, 2 runs (7 atoms): 5 s (128 k-points) and 18 s (1,400 k-points) on 4 vCPUs (AMD EPYC).", "Together these used 1.7 vCPU-hours.", "Its runs, timed or not, include those on the perfect crystal, but not any shared ones behind its element's energy."]}}